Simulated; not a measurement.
{"formula": "Bi4B6O15", "space_group": "C2/c", "property": "effective masses", "method": {"name": "r²SCAN without spin–orbit coupling or phonons, as the bare bands' conductivity masses, averaged over each edge's carriers at 300 K", "program": "The DFT code and BoltzTraP2 26.3.1"}, "notes": ["A carrier's mass is the harmonic mean over directions.", "The distance to the next band is the least at one k-point, among the states within 0.1 eV of the edge.", "Spin–orbit coupling on its heavy atoms can change the masses markedly.", "Coordinates of k are in the reciprocal axes of the conventional cell.", "The remaining notes are on the crystal's structure and ground state.", "With spin–orbit coupling a gap in r²SCAN is usually too narrow, so it needn't be nearer the real one than the gap without."], "caution": "Some of these results are doubtful; see the notes after them.", "values": {"electron_mass_mₑ": 1.2, "electron_masses_by_direction_mₑ": {"at 22° from [10−1]": 0.95, "along b": 1.1, "at 6° from [101]": 1.5}, "electron_density_of_states_mass_mₑ": 1.8, "effective_density_of_conduction_states_at_300_K_per_cm3": 5.8e+19, "conduction_bottom_at": "zone-boundary point k = (0.5, 0.5, −0.5)", "distance_to_the_next_conduction_band_eV": 0.0, "hole_mass_mₑ": 8.1, "hole_masses_by_direction_mₑ": {"along b": 5.4, "at 8° from [10−1]": 8.6, "at 19° from [101]": 15}, "hole_density_of_states_mass_mₑ": 9.6, "effective_density_of_valence_states_at_300_K_per_cm3": 7.5e+20, "valence_top_at": "near k = (0, 0.44, 0)", "distance_to_the_next_valence_band_eV": 0.0}, "structure": {"cell": {"a": 11.828, "b": 4.531, "c": 19.432, "beta": 98.09}, "sites": [["Bi", "8f", 0.1293, 0.1889, 0.0934], ["Bi", "8f", 0.1461, 0.1996, 0.2999], ["B", "8f", 0.0665, 0.2771, 0.6965], ["B", "8f", 0.0989, 0.2943, 0.9117], ["B", "8f", 0.1694, 0.2065, 0.4723], ["O", "4e", 0, 0.847, 0.25], ["O", "8f", 0.0131, 0.1893, 0.6262], ["O", "8f", 0.0765, 0.4083, 0.1997], ["O", "8f", 0.0855, 0.4015, 0.4364], ["O", "8f", 0.1279, 0.0954, 0.9712], ["O", "8f", 0.1771, 0.1194, 0.7092], ["O", "8f", 0.1826, 0.2856, 0.8631], ["O", "8f", 0.2111, 0.274, 0.5485]], "relaxed_in": "r²SCAN", "starting_structure": "a calculated one from the Materials Project"}, "ground_state": {"method": "r²SCAN", "program": "dft", "energy_above_hull_meV_per_atom": 1, "magnetic_order": "none"}, "notes_on_the_results": {"notes": ["The remaining notes are on the crystal's structure and ground state.", "The ground state's band edges weren't searched for again with spin–orbit coupling, so its gap with that may be too wide.", "Without spin–orbit coupling, a wide gap in r²SCAN of an oxide of Bi is typically within about 10% of the measured edge of absorption."], "on_the_method": {"known_error": "We have no test on bands as narrow as its holes', whose masses depend strongly on the functional, and whose real carriers often hop as small polarons."}}, "run_times": {"this_property": ["r²SCAN single point with band energies, 7 runs (50 atoms, 25 k-points): from 8 s (bands at 1 k-point) to 5.4 min (bands at 320 k-points) on 16 vCPUs, summing to 9.7 min.", "BoltzTraP2, band interpolation and Boltzmann transport (50 atoms, 10 bands, 587 irreducible k-points): 20 s on 4 vCPUs (Intel Xeon).", "Together these used 2.6 vCPU-hours."]}}